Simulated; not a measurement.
{"formula": "As2Te3", "space_group": "C2/m", "property": "vacancy", "of": {"defect": "Te vacancy", "charge": 0}, "method": {"name": "r²SCAN+rVV10 supercell, relaxed in a fixed cell", "program": "dft", "known_error": "In 25 pure metals the vacancy's energy was 0.3 eV from the measured one on average and up to 1.1 eV off, and five vacancies other than O's in compounds with a gap were 0.2 to 1.1 eV too low; no alloy or metallic compound was checked, and of magnetic compounds only two oxides, whose O vacancies were 0.3 and 0.9 eV too high."}, "notes": ["Only the neutral defect was calculated, though in a crystal with a gap a charged one may cost less.", "An element's sites are numbered in the order in which the structure lists them.", "The values leave out spin–orbit coupling.", "The remaining notes are on the crystal's structure and ground state.", "Without spin–orbit coupling, a narrow gap in r²SCAN+rVV10 of a compound of Sb, Te, Hg or Tl can be too wide as well as too narrow.", "With spin–orbit coupling a gap in r²SCAN+rVV10 is usually too narrow, so it needn't be nearer the real one than the gap without."], "structure": {"cell": {"a": 14.624, "b": 4.022, "c": 9.994, "beta": 94.77}, "sites": [["As", "4i", 0.1179, 0, 0.4386], ["As", "4i", 0.295, 0, 0.8586], ["Te", "4i", 0.1284, 0, 0.9681], ["Te", "4i", 0.2787, 0, 0.336], ["Te", "4i", 0.465, 0, 0.712]], "relaxed_in": "r²SCAN+rVV10", "starting_structure": "a measured one from the Crystallography Open Database"}, "values": {"formation_energy_with_its_atom_put_in_its_element_eV": null, "element_as": null, "change_of_net_moment_muB": null}, "ground_state": {"method": "r²SCAN+rVV10", "program": "dft", "energy_above_hull_meV_per_atom": 0, "magnetic_order": "none"}, "notes_on_the_results": {"notes": ["Its energy isn't settled. Of the 40 atoms over 5.2 Å away, it moves 1 by more than the 0.5 Å that is allowed. The largest such move is As's 0.82 Å, so the supercell may be too small for it, or the crystal unstable. In a supercell of 60 atoms that repeats every 12.1 Å, the calculation gave 1.02 eV for the vacancy on Te2, against trigonal Te (space group P3_121). A lone vacancy's energy in this crystal may be very different, so nothing here counts as a value. A learned potential (PET-OMat) gave DFT its first guess. Ten further starting structures for DFT had a new bond or two between the vacancy's As neighbours. Those gave no clearly lower form."]}, "run_times": {"this_property": ["The learned potential PET-OMat, relaxations of a supercell with a vacancy (59 atoms, 3 defect positions): 1.8 min on 16 vCPUs (AMD EPYC).", "r²SCAN+rVV10 relaxation in a fixed cell, 17 runs (9 k-points): from 84 s (60 atoms, 7 steps) to 4.1 min (59 atoms, 15 steps) on 16 vCPUs (AMD EPYC), summing to 44 min.", "r²SCAN+rVV10 single point, 37 runs: from 37 s (59 atoms, 9 k-points) to 2.7 min (59 atoms, 9 k-points, spin-polarised) on 16 vCPUs (AMD EPYC), summing to 52 min.", "r²SCAN+rVV10 single point, 2 runs (10 atoms): 26 s (54 k-points) and 48 s (162 k-points) on 4 vCPUs.", "Together these used 26 vCPU-hours.", "Its runs, timed or not, include those on the perfect crystal, but not any shared ones behind its element's energy."]}}